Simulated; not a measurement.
{"material": "amorphous SiO₂/largely crystalline HfO₂ with an oxide layer of 75% Ac and 25% Gd", "family": "dipole layers between amorphous silica and largely crystalline hafnia", "design": {"dopant": "Gd", "codopant": "Ac", "share": 75}, "added_cations_1e14_per_cm2": {"Ac": 5.44, "Gd": 1.81}, "method": "Learned potentials made this structure. NEP89 quenched the two films, and PET-MAD relaxed them, and then, with every mass set to 25 u, melted the middle of the stack at 5000 K, held it at 3200 K for 4.5 ps, cooled it to 1400 K in 9 ps and then to 100 K, and relaxed it. r²SCAN in VASP at 420 eV (PAW, Γ point, dipole correction) then relaxed it for up to 12 steps, towards 0.12 eV/Å. Atoms tagged 0 stayed where the potentials put them, and those tagged 2 moved as one body. A threshold shift is the vacuum step of a blank, which is the same stack with a layer of HfO₂, less this stack's. The learned potential is poor for open 4f shells, so it melted Y in place of Gd, and only the DFT relaxation tells the two apart. There Gd is trivalent, with its 4f electrons held in the core, so their levels are left out of the gap. Our DFT code has no PAW file of Eu, Gd or Yb with 4f in the core, so VASP calculated these cells. The undoped ones are our DFT code's.", "check_against_measurements": "This method missed its check: for six elements, differences between mean shifts were 0.32 V off, where 0.25 was allowed and predicting no change gives 0.44. That supports a large change's direction, and not its size. The other quantities are unchecked. No measured shift was compared for Ac. Measured with Gd alone, in other stacks: about −0.35 V from a cap of unknown dose, though +0.11 V without the gate's silicon overlayer (Caraveo-Frescas et al., Applied Physics Letters, 2012).", "limits": "There is no silicon channel, gate metal or fixed charge, and the layer was put at the interface by hand. The potentials have no explicit long-range electrostatics. PET-MAD's energies favour large dipoles more than r²SCAN's do, so it probably exaggerates differences between layers. The slab's free faces can set its gap. The melt's height is fixed by an assumed volume for each oxide, which the added thickness mostly repeats.", "note": "This is one small glass. Its step scatters from glass to glass by 0.6 to 1.2 V, depending on the layer, so only the mean of many is a prediction. A state's shares are of its weight inside VASP's PAW spheres, and another division would give other shares.", "zero_of_the_shifts": "The blank only adds HfO₂ to HfO₂, which should shift nothing, yet its vacuum step lies 0.26 ± 0.05 V from that of the stack with no layer, for an unknown cause. So the zero of these shifts is unsure by about that much, and those from the blank were mostly more negative than the measured ones.", "threshold_shift_of_all_cells_V": {"mean": -0.62, "standard_error": 0.065, "cells": 128, "mean_from_the_stack_with_no_layer": -0.355}, "r2SCAN": {"vacuum_step_hafnia_less_silica_eV": -1.257, "slab_gap_eV": 3.521, "highest_filled_state_shares": {"Si": 0.0, "O": 0.89, "Hf": 0.02, "Ac": 0.09, "Gd": 0.0}, "lowest_empty_state_shares": {"Si": 0.0, "O": 0.21, "Hf": 0.79, "Ac": 0.0, "Gd": 0.0}, "threshold_shift_V": -0.343, "largest_force_left_eV_per_angstrom": 0.155, "dopants": {"Ac": {"effective_coordination_number": 5.6, "oxygen_bond_angstrom": 2.539, "share_of_its_oxygens_on_Si": 0.43, "share_of_its_oxygens_on_Hf": 0.68}, "Gd": {"effective_coordination_number": 4.72, "oxygen_bond_angstrom": 2.246, "share_of_its_oxygens_on_Si": 0.3, "share_of_its_oxygens_on_Hf": 0.8}}, "Si_O_Si_bridges": 40, "oxygens_on_one_Si": 16, "O_O_bonds": 0}, "structure_from_the_learned_potentials": {"cell_angstrom": [10.5, 10.5, 29.0], "elements": "Si Si Si Si O Si O O O O O O O O Si O Si O O O O Si Si O Si O Si Si O Si O Si O O Si O O Si Si O Si O O O Si O Si O O O O O O O O Si O O O Si O O O O O O Si O O O Si O O O O Hf Hf Hf O O Hf O Hf O Hf O O Hf O O Hf Hf O O Hf Hf O O Hf Hf O O O O Hf O O Hf O Hf O O Hf O O O O O O O Hf O O O O Hf Hf O O O O O Hf Hf O O O O O O O O Hf Hf O O Ac O O Gd O O Gd Ac O O Ac Ac O Ac Ac O O O", "tags": "10110101010010101001100110010000001010010001110011011111001011010101111012222222211112211112212111111122111221212121221211121121221112221212222211111111111111111111", "positions_angstrom": [[5.95, 8.534, 11.607], [0.029, 0.477, 5.992], [1.303, 2.305, 12.229], [1.764, 0.567, 9.614], [0.359, 4.674, 5.353], [7.205, 2.904, 10.765], [9.82, 3.483, 7.375], [7.426, 4.079, 11.893], [0.684, 6.24, 7.563], [6.512, 9.058, 13.073], [0.181, 1.954, 5.341], [3.672, 9.9, 7.645], [9.845, 7.447, 9.93], [10.15, 7.222, 5.364], [4.629, 3.906, 9.28], [7.643, 7.976, 5.442], [10.294, 6.192, 8.948], [6.54, 6.491, 7.24], [8.519, 3.264, 5.072], [9.22, 9.058, 11.988], [0.064, 2.392, 16.653], [5.299, 6.483, 8.252], [2.772, 0.63, 7.043], [0.043, 2.168, 13.235], [8.716, 8.43, 10.575], [7.267, 3.893, 7.295], [9.726, 9.904, 8.513], [3.905, 2.31, 13.882], [4.418, 3.445, 7.744], [9.18, 8.419, 5.869], [9.658, 9.838, 5.193], [4.358, 3.107, 6.173], [4.987, 6.878, 5.161], [2.139, 1.494, 8.271], [2.013, 4.914, 10.812], [1.559, 10.446, 6.201], [5.861, 6.831, 18.228], [0.732, 6.16, 5.933], [6.57, 6.749, 5.652], [4.884, 7.942, 8.883], [3.713, 6.039, 5.824], [9.44, 8.628, 7.488], [3.912, 6.239, 7.428], [5.328, 9.63, 10.538], [4.254, 9.406, 9.226], [4.599, 3.627, 13.311], [8.556, 4.02, 8.25], [9.779, 0.637, 7.437], [2.638, 6.514, 14.537], [9.89, 9.931, 14.307], [2.232, 6.563, 5.431], [7.423, 1.482, 11.404], [5.415, 5.367, 9.412], [9.219, 7.394, 14.077], [8.279, 3.158, 9.564], [10.016, 8.633, 13.357], [7.074, 5.351, 5.002], [8.817, 5.601, 8.573], [2.636, 6.186, 11.53], [9.993, 3.36, 5.764], [1.406, 3.904, 11.954], [5.636, 3.007, 10.176], [3.708, 4.437, 5.476], [0.633, 9.96, 9.272], [3.584, 1.677, 6.084], [0.719, 5.25, 9.888], [7.146, 3.866, 5.67], [3.188, 4.082, 10.004], [2.996, 10.072, 10.051], [8.556, 9.734, 9.606], [4.702, 6.828, 16.983], [5.812, 2.971, 5.44], [1.274, 9.424, 16.813], [0.718, 6.693, 23.946], [7.721, 6.692, 23.938], [4.221, 0.074, 22.468], [5.97, 2.738, 23.568], [7.72, 0.076, 22.47], [5.97, 4.209, 22.176], [9.473, 6.737, 21.983], [9.47, 2.738, 23.575], [7.547, 5.8, 20.164], [2.886, 7.591, 13.023], [6.773, 1.302, 17.798], [2.581, 6.342, 19.658], [5.972, 6.736, 21.983], [9.471, 4.209, 22.184], [7.259, 7.641, 14.814], [4.886, 2.67, 19.19], [4.654, 5.309, 16.561], [4.845, 9.886, 15.236], [7.721, 5.324, 22.465], [7.716, 3.886, 23.996], [10.447, 4.906, 15.994], [0.721, 5.326, 22.471], [7.717, 5.802, 18.116], [9.464, 2.984, 18.936], [5.936, 9.51, 19.119], [8.513, 2.27, 17.105], [3.216, 2.82, 20.291], [3.98, 0.152, 16.774], [4.068, 0.604, 20.373], [2.467, 1.489, 21.986], [2.469, 9.462, 22.184], [9.63, 1.191, 19.832], [3.372, 9.297, 14.097], [3.817, 4.848, 20.319], [0.718, 0.076, 22.471], [5.972, 1.486, 21.985], [6.035, 7.679, 20.064], [2.467, 6.74, 21.987], [7.413, 4.029, 17.343], [4.22, 5.324, 22.467], [5.285, 7.805, 15.788], [4.222, 6.691, 23.941], [3.359, 7.469, 17.636], [9.47, 9.46, 22.179], [4.221, 3.883, 23.994], [7.981, 7.271, 16.624], [5.971, 9.458, 22.179], [5.952, 0.978, 19.689], [4.084, 7.726, 20.131], [9.72, 5.776, 18.344], [0.72, 1.443, 23.946], [0.726, 0.201, 20.326], [9.872, 6.979, 19.947], [2.47, 2.738, 23.571], [0.792, 5.454, 20.413], [7.719, 9.134, 23.996], [0.717, 9.136, 23.997], [8.165, 2.501, 15.142], [1.89, 2.738, 18.94], [0.482, 4.029, 17.858], [2.469, 7.988, 23.572], [4.221, 9.133, 23.995], [0.721, 3.886, 23.998], [1.068, 7.833, 19.391], [7.721, 1.443, 23.945], [6.934, 5.844, 14.07], [4.22, 1.441, 23.94], [2.47, 4.21, 22.182], [9.47, 1.489, 21.989], [5.971, 7.986, 23.568], [9.469, 7.987, 23.569], [7.246, 7.78, 10.868], [3.149, 2.528, 15.31], [7.838, 0.705, 13.485], [1.978, 5.335, 17.971], [6.989, 9.713, 15.539], [5.652, 5.217, 12.437], [1.242, 1.503, 10.811], [5.1, 1.19, 14.214], [7.668, 9.462, 17.675], [4.962, 3.062, 16.812], [4.891, 7.388, 12.097], [2.669, 1.723, 12.948], [1.17, 7.074, 16.251], [2.617, 9.711, 18.765], [8.256, 8.058, 19.3], [1.282, 0.729, 15.353], [9.269, 4.398, 14.04], [1.0, 8.223, 12.99], [9.228, 0.447, 17.984], [7.808, 0.467, 20.374]]}, "structure_after_r2SCAN": {"cell_angstrom": [10.5, 10.5, 29.0], "elements": "Si Si Si Si O Si O O O O O O O O Si O Si O O O O Si Si O Si O Si Si O Si O Si O O Si O O Si Si O Si O O O Si O Si O O O O O O O O Si O O O Si O O O O O O Si O O O Si O O O O Hf Hf Hf O O Hf O Hf O Hf O O Hf O O Hf Hf O O Hf Hf O O Hf Hf O O O O Hf O O Hf O Hf O O Hf O O O O O O O Hf O O O O Hf Hf O O O O O Hf Hf O O O O O O O O Hf Hf O O Ac O O Gd O O Gd Ac O O Ac Ac O Ac Ac O O O", "tags": "10110101010010101001100110010000001010010001110011011111001011010101111012222222211112211112212111111122111221212121221211121121221112221212222211111111111111111111", "positions_angstrom": [[6.0, 8.612, 11.474], [0.029, 0.477, 5.992], [1.262, 2.278, 12.141], [1.764, 0.537, 9.592], [0.359, 4.674, 5.353], [7.192, 2.827, 10.718], [9.82, 3.483, 7.375], [7.399, 3.985, 11.859], [0.684, 6.24, 7.563], [6.532, 9.112, 12.942], [0.181, 1.954, 5.341], [3.672, 9.9, 7.645], [9.888, 7.448, 9.896], [10.15, 7.222, 5.364], [4.619, 3.885, 9.276], [7.643, 7.976, 5.442], [10.303, 6.177, 8.941], [6.54, 6.491, 7.24], [8.519, 3.264, 5.072], [9.361, 9.06, 11.917], [0.138, 2.481, 16.382], [5.299, 6.483, 8.252], [2.772, 0.63, 7.043], [-0.008, 2.082, 13.112], [8.772, 8.435, 10.545], [7.267, 3.893, 7.295], [9.726, 9.904, 8.513], [3.907, 2.318, 13.662], [4.418, 3.445, 7.744], [9.18, 8.419, 5.869], [9.658, 9.838, 5.193], [4.358, 3.107, 6.173], [4.987, 6.878, 5.161], [2.139, 1.494, 8.271], [2.017, 4.885, 10.775], [1.559, 10.446, 6.201], [6.015, 6.903, 18.026], [0.732, 6.16, 5.933], [6.57, 6.749, 5.652], [4.886, 7.942, 8.864], [3.713, 6.039, 5.824], [9.44, 8.628, 7.488], [3.912, 6.239, 7.428], [5.413, 9.714, 10.394], [4.273, 9.417, 9.194], [4.522, 3.632, 13.012], [8.556, 4.02, 8.25], [9.779, 0.637, 7.437], [3.095, 6.511, 14.309], [9.96, 9.817, 14.288], [2.232, 6.563, 5.431], [7.412, 1.367, 11.248], [5.395, 5.362, 9.414], [9.219, 7.291, 13.859], [8.294, 3.15, 9.549], [10.087, 8.553, 13.303], [7.074, 5.351, 5.002], [8.817, 5.601, 8.573], [2.665, 6.182, 11.41], [9.993, 3.36, 5.764], [1.389, 3.884, 11.91], [5.64, 2.968, 10.111], [3.708, 4.437, 5.476], [0.663, 9.909, 9.217], [3.584, 1.677, 6.084], [0.71, 5.214, 9.863], [7.146, 3.866, 5.67], [3.167, 4.033, 9.964], [3.013, 10.069, 10.042], [8.568, 9.75, 9.599], [4.875, 6.828, 16.768], [5.812, 2.971, 5.44], [1.471, 9.394, 16.617], [0.878, 6.747, 23.657], [7.882, 6.746, 23.65], [4.381, 0.128, 22.179], [6.13, 2.792, 23.28], [7.881, 0.13, 22.181], [6.131, 4.263, 21.887], [9.633, 6.791, 21.694], [9.63, 2.792, 23.286], [7.726, 5.798, 19.953], [3.017, 7.642, 12.841], [6.958, 1.327, 17.586], [2.735, 6.37, 19.364], [6.132, 6.79, 21.694], [9.631, 4.263, 21.896], [7.309, 7.681, 14.637], [5.014, 2.693, 18.864], [4.952, 5.306, 16.363], [4.979, 9.932, 14.969], [7.881, 5.378, 22.176], [7.877, 3.94, 23.707], [10.586, 4.981, 15.769], [0.881, 5.38, 22.182], [7.841, 5.843, 17.918], [9.62, 3.021, 18.717], [6.052, 9.582, 18.892], [8.659, 2.316, 16.904], [3.377, 2.86, 19.991], [4.167, 0.2, 16.524], [4.237, 0.677, 20.131], [2.627, 1.543, 21.697], [2.63, 9.516, 21.896], [9.804, 1.228, 19.562], [3.486, 9.351, 13.852], [3.973, 4.895, 20.056], [0.879, 0.13, 22.182], [6.132, 1.54, 21.696], [6.162, 7.774, 19.819], [2.627, 6.794, 21.698], [7.629, 4.08, 17.152], [4.381, 5.378, 22.178], [5.392, 7.865, 15.599], [4.382, 6.745, 23.652], [3.515, 7.407, 17.443], [9.63, 9.514, 21.89], [4.382, 3.938, 23.705], [8.062, 7.289, 16.408], [6.132, 9.512, 21.89], [6.104, 1.047, 19.424], [4.228, 7.777, 19.891], [9.844, 5.819, 18.097], [0.88, 1.497, 23.657], [0.886, 0.236, 20.082], [10.043, 7.019, 19.669], [2.63, 2.792, 23.282], [0.942, 5.494, 20.152], [7.879, 9.188, 23.707], [0.878, 9.19, 23.708], [8.096, 2.543, 15.001], [1.998, 2.779, 18.722], [0.589, 4.096, 17.594], [2.629, 8.042, 23.284], [4.381, 9.187, 23.706], [0.881, 3.94, 23.71], [1.242, 7.847, 19.149], [7.881, 1.497, 23.656], [6.92, 5.906, 13.885], [4.38, 1.496, 23.651], [2.631, 4.264, 21.893], [9.63, 1.543, 21.7], [6.131, 8.04, 23.28], [9.63, 8.041, 23.28], [7.299, 7.8, 10.802], [3.207, 2.572, 15.106], [8.053, 0.728, 13.348], [2.107, 5.345, 17.724], [7.093, 9.759, 15.319], [5.617, 5.262, 12.273], [1.164, 1.488, 10.724], [5.151, 1.255, 13.997], [7.829, 9.511, 17.449], [5.237, 3.009, 16.426], [4.906, 7.477, 11.856], [2.648, 1.672, 12.792], [1.416, 7.066, 15.953], [2.839, 9.718, 18.535], [8.388, 8.065, 19.094], [1.402, 0.73, 15.207], [9.212, 4.478, 13.902], [1.083, 8.081, 13.073], [9.429, 0.497, 17.729], [7.969, 0.521, 20.102]]}, "run_times": ["melt and quench of 2 cells with the learned potential PET-MAD, 64 runs (164 atoms): 2,941 to 5,178 s each on 4 vCPUs (AMD EPYC, Intel Xeon).", "r²SCAN relaxation in VASP, 128 runs (164 atoms): 1,108 to 4,688 s each on 16 vCPUs (AMD EPYC, Intel Xeon).", "HSE06 single point in VASP, 4 runs (164 atoms): 1,620 to 2,258 s each on 16 vCPUs (AMD EPYC, Intel Xeon)."]}